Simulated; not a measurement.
{"formula": "Bi3O2Se3", "space_group": "I4/mmm", "property": "quasiparticle band gap", "method": {"name": "G₀W₀ from r²SCAN, without phonons or spin–orbit coupling, but for the values that name the coupling", "program": "dft", "known_error": "In our tests on nine simple compounds of Tl, Pb or Bi, G₀W₀ from r²SCAN was 0.3 eV too wide on average with spin–orbit coupling."}, "notes": ["For the gap with spin–orbit coupling, each band edge is moved as the coupling moves it in r²SCAN.", "The DFT code gives the quasiparticle levels, and our own scripts extrapolate them in plane waves and k-points and interpolate them onto a denser mesh of k-points.", "Coordinates of k are in the reciprocal axes of the conventional cell.", "The remaining notes are on the crystal's structure and ground state.", "The ground state's two gaps alone don't show whether spin–orbit coupling has inverted the bands."], "structure": {"cell": {"a": 4.017, "c": 44.73}, "sites": [["Bi", "4e", 0, 0, 0.0579], ["Bi", "4e", 0, 0, 0.2049], ["Bi", "4e", 0, 0, 0.3869], ["O", "8g", 0, 0.5, 0.0856], ["Se", "4e", 0, 0, 0.146], ["Se", "4e", 0, 0, 0.2825], ["Se", "4e", 0, 0, 0.4738]], "relaxed_in": "r²SCAN+rVV10", "starting_structure": "a calculated one, made by putting other elements into a structure from the Materials Project or the Crystallography Open Database and relaxing it with the learned potential PET-OMat"}, "values": {"band_gap_eV": 1.03, "gap_type": "indirect, but nearly direct", "valence_top_at": "zone-boundary point k = (0.5, 0, 0.5)", "conduction_bottom_at": "near k = (0.46, 0, 0.3)", "least_direct_gap_eV": 1.04, "least_direct_gap_at": "near k = (0.46, 0, 0.31)", "numerical_error_eV": 0.08, "quasiparticle_weight_at_valence_top": 0.76, "quasiparticle_weight_at_conduction_bottom": 0.78, "gap_between_the_same_states_in_r²SCAN_eV": 0.62, "gap_between_the_same_states_with_bare_exchange_eV": 5.5, "band_gap_with_spin_orbit_eV": 0.56, "gap_type_with_spin_orbit": "direct", "valence_top_with_spin_orbit_at": "near k = (0.46, 0, 0.31)", "least_direct_gap_with_spin_orbit_eV": 0.56}, "ground_state": {"method": "r²SCAN+rVV10", "program": "dft", "energy_above_hull_meV_per_atom": 39, "band_gap_eV": 0.59, "band_gap_with_spin_orbit_eV": 0.13, "magnetic_order": "none"}, "notes_on_the_results": {"notes": ["G₀W₀ starts from r²SCAN without rVV10, whose gap on this structure is 0.62 eV.", "At their nearest, the two edges' k-points lie 0.07 Å⁻¹ apart.", "On 49 k-points, with the screening and the empty bands cut off at 100 eV, G₀W₀'s gap is an unconverged 0.93 eV. Extrapolating the mesh, from 25 and 49 points, changes that by +0.01 eV. Extrapolating the basis, by runs with harder PAW files and cutoffs of up to 260 eV on a coarser mesh, and by a remainder that is fitted to higher cutoffs in small cells, changes it by +0.09 eV. An edge lies between the mesh's points, where the correction is interpolated. The numerical error is about ±0.08 eV, mostly from the basis.", "With the coupling, r²SCAN's least direct gap is 0.15 eV. Its bands are taken not to be inverted, since the states on the gap's two sides don't exchange their weights on the elements."]}, "run_times": {"this_property": ["G₀W₀@r²SCAN quasiparticle energies with their ground state, 3 runs (16 atoms): from 28 s (2×2×2 k-mesh, 1,011 bands, 105 eV screening cutoff) to 67 s (2×2×2 k-mesh, 1,866 bands, 165 eV screening cutoff) on 16 vCPUs (AMD EPYC), summing to 2.1 min.", "G₀W₀@r²SCAN quasiparticle energies with their ground state, 2 runs (16 atoms): 55 s (49 k-points, 925 bands, 100 eV screening cutoff) and 3.3 min (2×2×2 k-mesh, 3,565 bands, 260 eV screening cutoff) on 60 vCPUs (Intel Xeon).", "G₀W₀@r²SCAN quasiparticle energies with their ground state (16 atoms, 2×2×2 k-mesh, 925 bands, 100 eV screening cutoff): 67 s on 4 vCPUs (AMD EPYC).", "r²SCAN+rVV10 single point with band energies, 2 runs (16 atoms, 81 k-points): 10 s (bands at 3 k-points) and 12 s (bands at 9 k-points) on 4 vCPUs (Intel Xeon 6975P-C).", "r²SCAN single point, 2 runs (16 atoms): 11 s (49 k-points) and 18 s (121 k-points) on 4 vCPUs (AMD EPYC).", "r²SCAN single point with band energies, 2 runs (16 atoms, 81 k-points): 10 s (bands at 40 k-points) and 11 s (bands at 61 k-points) on 16 vCPUs (AMD EPYC).", "r²SCAN single point with band energies, 6 runs (16 atoms): from 12 s (49 k-points, bands at 8 k-points) to 23 s (81 k-points, bands at 20 k-points) on 4 vCPUs, summing to 1.9 min.", "r²SCAN+SOC single point with band energies, 2 runs (16 atoms, 49 k-points): 17 s (bands at 8 k-points) and 28 s (with a search for the band edges over many further k-points) on 16 vCPUs (AMD EPYC).", "Together these used 5.3 vCPU-hours."]}}